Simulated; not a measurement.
{"formula": "KDy(CO3)2", "space_group": "C2/c", "property": "dielectric response", "method": {"name": "r²SCAN perturbation theory, at 0 K", "program": "our DFT code", "known_error": "In our tests against measurements, in r²SCAN, electronic permittivities of main-group and closed-shell compounds were typically 4% too high (65 crystals), and static ones under 20 were 4% off (85, mostly measured at room temperature); in oxides with 4f in the core, three electronic ones were within 7% and four static ones under 30 were 1 to 22% off."}, "notes": ["The indices and the reflectance, at normal incidence, hold well below the gap and above the vibrations, and the polarisability is by Clausius and Mossotti's relation. A single permittivity is a mean over directions, and the single index and the reflectance follow from the mean electronic permittivity. The principal indices are listed lowest first, and the birefringence is their spread.", "Tensors have x along a and y in the plane of a and b, and a Born tensor is that of the atom at its site's listed position, with a row for each direction of the field. An element's sites are numbered in the structure's order.", "The listed frequencies are harmonic, at Γ and transverse, with each degenerate set given once. Stability away from Γ wasn't calculated.", "The remaining notes are on the crystal's structure and ground state.", "Dy is calculated as trivalent, with its 4f electrons held in the core, so their moment and levels are left out. Its PAW file is pslibrary's, regenerated with an added f projector that was set by agreement with VASP.", "The gap in r²SCAN is usually too narrow, but the 4f levels that are left out, above all Pr's and Tb's, can really lie inside a wide gap, and make the real one narrower still."], "structure": {"cell": {"a": 8.379, "b": 9.544, "c": 6.902, "beta": 110.15}, "sites": [["K", "4e", 0, 0.1229, 0.25], ["Dy", "4e", 0, 0.5936, 0.25], ["C", "8f", 0.231, 0.3754, 0.2549], ["O", "8f", 0.0846, 0.3828, 0.1048], ["O", "8f", 0.1739, 0.2306, 0.7239], ["O", "8f", 0.232, 0.0215, 0.6185]], "relaxed_in": "r²SCAN", "starting_structure": "a calculated one from the Materials Project"}, "values": {"static_permittivity": 7.56, "electronic_permittivity": 2.69, "ionic_permittivity": 4.88, "refractive_index": 1.64, "principal_refractive_indices": [1.56, 1.672, 1.685], "birefringence": 0.125, "reflectance_below_the_gap": 0.059, "electronic_polarisability_Å3_per_formula_unit": 11.1, "static_permittivity_tensor": [[7.43, 0, 0.01], [0, 7.87, 0], [0.01, 0, 7.39]], "electronic_permittivity_tensor": [[2.64, 0, 0.18], [0, 2.84, 0], [0.18, 0, 2.59]], "born_charges_e": [{"site": "K", "mean": 1.18, "tensor": [[1.21, 0, 0.03], [0, 1.16, 0], [0.08, 0, 1.18]]}, {"site": "Dy", "mean": 4.02, "tensor": [[4.0, 0, 0.11], [0, 4.3, 0], [-0.2, 0, 3.77]]}, {"site": "C", "mean": 2.33, "tensor": [[1.98, -1.33, 0.96], [-1.23, 2.89, 0.43], [1.2, 0.41, 2.12]]}, {"site": "O1", "mean": -1.71, "tensor": [[-1.53, 0.37, -0.7], [0.36, -1.27, 0.07], [-0.64, 0.03, -2.32]]}, {"site": "O2", "mean": -1.74, "tensor": [[-1.84, 1.4, -0.18], [1.32, -2.51, 0.04], [-0.28, 0.18, -0.88]]}, {"site": "O3", "mean": -1.48, "tensor": [[-1.21, 0.42, -0.16], [0.37, -1.85, -0.49], [-0.22, -0.52, -1.39]]}], "infrared_active_frequencies_cm-1": [81, 108, 118, 129, 130, 155, 167, 179, 189, 209, 229, 233, 265, 284, 347, 661, 667, 745, 764, 847, 849, 1104, 1105, 1357, 1417, 1533, 1533], "permittivity_that_each_adds": [0.4, 0.03, 0.26, 0.29, 0.12, 0.23, 0.4, 0.65, 0.36, 0.04, 0.43, 0.45, 0.32, 0.43, 0.0, 0.0, 0.0, 0.0, 0.0, 0.02, 0.01, 0.01, 0.0, 0.19, 0.01, 0.05, 0.15], "other_optical_frequencies_cm-1": [72, 73, 88, 111, 116, 126, 139, 142, 156, 160, 179, 194, 220, 223, 252, 258, 288, 350, 669, 675, 747, 754, 849, 852, 1106, 1115, 1405, 1416, 1522, 1531], "highest_polar_longitudinal_frequency_cm-1": 1657}, "ground_state": {"method": "r²SCAN", "program": "our DFT code", "energy_above_hull_meV_per_atom": 0, "magnetic_order_without_4f_moments": "none"}, "notes_on_the_results": {"notes": ["Of the 4.88 that the ions add to the mean permittivity, 0.65 comes from the vibration at 179 cm⁻¹ (kinetic energy 62% O and 24% K), 0.45 from that at 233 cm⁻¹ (75% O and 17% Dy) and 0.43 from that at 229 cm⁻¹ (83% O). The lowest vibration that adds 0.1 or more is at 81 cm⁻¹ (61% K and 32% O), and adds 0.40. The polar vibrations' mean frequency, weighted by what each adds and taken over inverse squares, is 161 cm⁻¹.", "The lowest optical vibration's kinetic energy is 53% Dy, 28% O and 14% K, and the highest one's 72% C and 28% O.", "The structure's symmetry forbids piezoelectricity."]}, "run_times": {"this_property": ["Our DFT code, r²SCAN DFPT Γ-point phonons, permittivity and Born charges with their ground state (20 atoms, 45 k-points): 6.2 min on 16 vCPUs (AMD EPYC)."]}}